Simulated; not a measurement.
{"step": "CH3N(C)CH2CCH2* → CH3N(C)CH2CCH* + H*", "face": "Ni(111)", "about": "Part of a network of reactions for the thermal atomic layer deposition of Ni on itself. The slab was cut from the crystal at rev-vdW-DF2's lattice (a = 3.497 Å), and is 6.1 Å thick, with its lowest 50% of atoms held. It's a magnet in rev-vdW-DF2, with up to 0.7 μB on an atom, and the learned potentials that proposed its structures take no spin. In rev-vdW-DF2's tests of this slab with Cl, CO and an adatom, a finer k-mesh than the energies' moved an energy of adsorption by up to 0.01 eV (0.8%), a wider cell (where the site was the same) by 0.007 eV (0.4%), and more held layers by 0.01 eV (0.6%), where the percentages are of those energies' mean size. r²SCAN+rVV10 makes the clean slab a stronger magnet than rev-vdW-DF2 does (0.81 μB an atom against 0.65), and can stand apart on it: counted from CH₄ and H₂, it puts a C atom 0.48 eV higher, against at most 0.13 on the pure metals without spin.", "method": "Plane-wave PAW DFT in our DFT code. rev-vdW-DF2 made the structures and vibrations, from starts that learned potentials proposed, and r²SCAN+rVV10, optB88-vdW and RPBE are single points on those structures. optB88-vdW is close kin to rev-vdW-DF2, so their agreement shows little, and RPBE has no dispersion, so it binds large fragments too weakly. A star marks what is adsorbed. Each fragment is alone in its cell on a clean face, where a film that grows is crowded and rough. Energies are electronic, with no zero-point energy unless they say so. The slab is Ni64, with its lowest 32 atoms held, in a cell of 0.85 nm² by 22.5 Å, with a dipole correction. Its k-mesh is 2×2 shifted for structures and 3×3 shifted for energies, which are extrapolated from a Gaussian smearing of 0.2 eV. Each energy had a search for lower electronic states. rev-vdW-DF2's also tested for a magnet, and the other methods have spin only where it found one. Wavenumbers are with the slab held still, so by the reduced mass the stretch of a bond to one of its atoms is too low, by up to about half where that atom is much the lighter. Reactants and products are each at their lowest found, and apart, from runs that aren't among those timed here. Atoms count as bonded within 1.22 times the sum of their covalent radii plus 0.1 Å, and hollows of different stacking aren't told apart.", "search": "The learned potential PET-MAD began 18 scans and 40 guesses with the bonds half made, and refined the lowest, which it also tried at 24 other places. Another learned potential climbed from 32 copies of the lowest tops. DFT tried 3 of the lowest paths, and a lower one may exist. Moves between sites and conformers are taken to be faster than the step. One calculator jumped between all these structures, which is the likely cause of any warning on its trajectory's energy.", "known_errors": ["Against 15 barriers of small molecules on Ru, Rh, Ir and NiAl, derived from measurements (three are those of functionals that match molecular beams, one of them RPBE), the mean absolute error was 0.41 eV (46% of the mean size) in rev-vdW-DF2, 0.50 (55%) in r²SCAN+rVV10, 0.35 (39%) in optB88-vdW and 0.16 (18%) in RPBE. On average rev-vdW-DF2 put the 7 from the gas 0.56 eV (77%) too low, the 5 splittings on the surface 0.29 eV (31%) too low and the 3 recombinations 0.28 eV (22%) too high. In rev-vdW-DF2, 29 differences between them of over 0.2 eV (0.87 on average) were 58% off, and 86% had the right sign. So rev-vdW-DF2 missed our pass mark (0.2 eV and 25%, with differences under 50% off and 85% right in sign). RPBE met it. Trends between faces are barely tested. No measured case had a halogen, a precursor or a large ligand, or was on Mo or a silicide.", "A random 162 steps were searched again on PET-MAD alone, about three times as hard and from another seed. In rev-vdW-DF2 its top was over 0.1 eV lower (about 14% of a typical barrier) in 24, and that much higher in 11. Only 10 of the lower ones were converged saddles that lead to the products, and those were at most 0.5 eV lower.", "As a test of the program alone, VASP made r²SCAN+rVV10 single points on the same structures for 1099 steps of smaller fragments without spin. Its barriers differed from our DFT code's by a mean 0.004 eV (0.6% of their mean size), and by at most 0.03."], "outcome": "The top is a saddle that was converged on DFT's forces, with a negative curvature along its mode. DFT relaxations from its two sides gave the structures before and after it. Those could stop at 0.05 eV/Å, so either may be a shelf and no true minimum.", "top_above_the_reactants_eV": {"rev-vdW-DF2": 0.2, "r²SCAN+rVV10": 0.2, "optB88-vdW": 0.27, "RPBE": 0.24, "range": "0.07 eV, 31% of their mean size (0.07 eV without RPBE)"}, "reaction_energy_eV": {"rev-vdW-DF2": -0.76, "r²SCAN+rVV10": -0.75, "optB88-vdW": -0.68, "RPBE": -0.68, "range": "0.08 eV, 11% of their mean size (0.08 eV without RPBE)", "signs": "agree"}, "rates": {"about": "By transition-state theory, at kT/h over the highest in free energy of the top and the two sides, with no tunnelling, diffusion or count of equivalent paths. Where two fragments meet, a constant is per site, and is to be multiplied by both coverages. The adsorbate's atoms vibrate harmonically on a rigid slab, with imaginary modes and those under 50 cm⁻¹ raised to that, which understates the entropy of what is loosely bound.", "°C": [200, 300, 400], "forward": {"rev-vdW-DF2_zero_point_change_to_the_top_eV": -0.07, "rev-vdW-DF2_prefactor_over_the_top_at_300_°C_per_s": "5.0e+12", "log10_rate_constant_per_s": {"rev-vdW-DF2": [11.4, 11.6, 11.8], "r²SCAN+rVV10": [11.3, 11.6, 11.8], "optB88-vdW": [10.6, 11.0, 11.3], "RPBE": [10.9, 11.3, 11.5], "range": [0.8, 0.6, 0.5], "range_without_RPBE": [0.8, 0.6, 0.5]}}, "backward": {"rev-vdW-DF2_zero_point_change_to_the_top_eV": 0.01, "rev-vdW-DF2_prefactor_over_the_top_at_300_°C_per_s": "8.1e+12", "log10_rate_constant_per_s": {"rev-vdW-DF2": [2.6, 4.4, 5.7], "r²SCAN+rVV10": [2.6, 4.4, 5.7], "optB88-vdW": [2.6, 4.4, 5.7], "RPBE": [3.0, 4.7, 6.0], "range": [0.4, 0.3, 0.3], "range_without_RPBE": [0.0, 0.0, 0.0]}}}, "in_rev-vdW-DF2": {"apart": {"CH3N(C)CH2CCH2*": "C to 3 Ni; C to 2 Ni (×2); H to 1 Ni", "CH3N(C)CH2CCH*": "C to 3 Ni (×3)", "H*": "H to 3 Ni"}, "along_the_path": {"before": {"eV_against_the_top_on_the_structures_mesh": -0.08, "parting_C11–H13_Å": 1.15, "bonded": "C to 3 Ni (×2); C to 2 Ni; H to 1 Ni"}, "top": {"eV_against_the_top_on_the_structures_mesh": 0.0, "parting_C11–H13_Å": 1.24, "bonded": "C to 3 Ni (×3); H to 1 Ni"}, "after": {"eV_against_the_top_on_the_structures_mesh": -0.47, "parting_C11–H13_Å": 2.09, "bonded": "C to 3 Ni (×3); H to 3 Ni"}}, "at_the_top": {"bonds_to_the_slab_Å": {"C1–Ni(s)": [1.84, 1.87, 1.88], "C10–Ni(s)": [1.99, 2.03, 2.04], "C11–Ni(s)": [1.99, 2.08, 2.28], "H13–Ni(s)": [1.7]}, "own_bonds_Å": {"C1–N2": 1.34, "N2–C3": 1.45, "N2–C7": 1.46, "C7–C10": 1.52, "C10–C11": 1.45, "C11–H13": 1.24}, "bader_charge_e": -0.72, "bader_charges_e": {"C1": 0.12, "N2": -1.11, "C3": 0.34, "C7": 0.34, "C10": -0.32, "C11": -0.29}, "work_function_eV": {"clean": 5.33, "with_it": 3.76}, "d_band_centre_of_the_bonded_atoms_when_clean_eV": -1.46, "moment_of_the_cell_μB": {"clean": 41.45, "with_it": 38.63}, "largest_move_of_a_slab_atom_Å": 0.16, "wavenumbers_cm-1": "219i 54 114 130 148 220 261 331 346 387 405 454 488 623 667 836 874 910 962 1042 1084 1088 1132 1175 1185 1244 1299 1367 1390 1425 1427 1486 1596 2868 2898 2919 2940 2969 3045", "structure_Å": "C1 0.00 0.00 1.22; N2 0.03 0.42 2.49; C3 0.10 -0.49 3.63; H4 -0.74 -0.31 4.31; H5 1.05 -0.34 4.18; H6 0.05 -1.52 3.25; C7 0.05 1.86 2.74; H8 0.97 2.12 3.30; H9 -0.81 2.12 3.38; C10 -0.01 2.69 1.46; C11 0.18 4.12 1.59; H12 0.57 4.51 2.55; H13 -0.83 4.81 1.37; Ni(s) -1.25 -0.85 0.10; Ni(s) 1.22 -0.85 0.09; Ni(s) -0.03 1.36 -0.01; Ni(s) -1.37 3.37 0.10; Ni(s) 1.31 3.42 0.11; Ni(s) 0.00 5.54 0.08"}}, "run_times": ["a search for a fragment's poses with the learned potential PET-MAD (77 atoms): 559 s on 16 vCPUs (Intel Xeon).", "a search for a step's saddles with the learned potential PET-MAD (77 atoms): 1,218 s on 16 vCPUs (AMD EPYC).", "rev-vdW-DF2 search for a saddle and its ends in our DFT code, with the learned potential PET-MAD choosing the steps (77 atoms): 1,540 s on 16 vCPUs (Intel Xeon).", "rev-vdW-DF2 relaxation of a slab in our DFT code (64 atoms): 78 s on 16 vCPUs (AMD EPYC).", "rev-vdW-DF2 single point on a slab in our DFT code, with a search for lower electronic states, 3 runs (64 to 77 atoms): 145 to 473 s each on 16 vCPUs (AMD EPYC, Intel Xeon).", "r²SCAN+rVV10 single point on a slab in our DFT code, with a search for lower electronic states, 2 runs (64 to 77 atoms): 437 to 550 s each on 16 vCPUs (Intel Xeon).", "optB88-vdW single point on a slab in our DFT code, with a search for lower electronic states, 2 runs (64 to 77 atoms): 158 to 490 s each on 16 vCPUs (AMD EPYC, Intel Xeon).", "RPBE single point on a slab in our DFT code, with a search for lower electronic states, 2 runs (64 to 77 atoms): 147 to 316 s each on 16 vCPUs (AMD EPYC, Intel Xeon).", "searches for saddles and their ends with a learned potential, and not DFT (77 atoms): 20 s on one shared H100.", "rev-vdW-DF2 force constants of an adsorbate by finite differences in our DFT code, 3 runs (77 atoms): 507 to 976 s each on 16 vCPUs (AMD EPYC, Intel Xeon)."]}